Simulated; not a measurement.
{"formula": "BaAg2NpBr8", "space_group": "P-1", "property": "magnetic ground state among collinear orders", "method": {"name": "r²SCAN+rVV10", "program": "dft", "known_error": "On compounds of Ce, Yb and the actinides in our tests, it told rightly whether a magnet has a net moment or is an antiferromagnet in 29 of 41, and gave moments to 30 of 43 that have no magnetic order."}, "notes": ["The moments are spins alone, and a site's is that within a sphere whose radius is about 0.4 of its atom's shortest bond.", "A label such as Br3 counts that element's sites, in the structure's order.", "The values with spin–orbit coupling rest on a further run, with no atom moved and the spins started along c. All the others leave it out. A small change in an actinide's spin doesn't show that the coupling matters little.", "A partly filled 5f shell has several states in r²SCAN, and a calculation can end in one that is up to 0.1 eV per atom above the lowest, with another gap and another ranking of the magnetic orders.", "The moments on neptunium are the spins alone, without the orbital moment, which opposes the spin and is usually as large or larger. The real moments on neptunium, and their order, may be quite different, or they may vanish.", "r²SCAN puts the filled 5f levels of neptunium too high and the empty ones too low, so the real gap may be much wider than r²SCAN's, as it was by 1.5 to 2 eV in our tests of three dioxides."], "caution": "Some of these results are doubtful; see the notes after them.", "values": {"magnetic_order": "ferromagnetic", "kind_of_order_is_decided_in_this_method": false, "net_moment_μB_per_formula_unit": 3.0, "magnetisation_T": 0.09, "site_moments_μB": {"Np": 2.98, "Br3": -0.03}, "with_spin_orbit": {"sizes_of_spin_moments_μB": {"Np": 2.82}, "net_spin_moment_μB_per_formula_unit": 2.88}, "without_it_on_the_same_k_points": {"sizes_of_spin_moments_μB": {"Np": 2.98}, "net_spin_moment_μB_per_formula_unit": 3.0}, "list_of_orders": [{"order": "spins opposed in all of the Np–Np pairs at 6.63 Å, all at 6.93 Å and none at 9.30 Å", "energy_meV_per_magnetic_atom": -0.5}, {"order": "spins opposed in all of the Np–Np pairs at 6.63 Å, none at 6.93 Å and none at 9.30 Å", "energy_meV_per_magnetic_atom": -0.5}, {"order": "spins opposed in all of the Np–Np pairs at 6.63 Å, all at 6.93 Å and all at 9.30 Å", "energy_meV_per_magnetic_atom": -0.3}, {"order": "spins opposed in none of the Np–Np pairs at 6.63 Å, all at 6.93 Å and none at 9.30 Å", "energy_meV_per_magnetic_atom": -0.2}, {"order": "parallel spins", "energy_meV_per_magnetic_atom": 0}]}, "structure": {"cell": {"a": 6.627, "b": 6.93, "c": 9.303, "alpha": 68.51, "beta": 90.63, "gamma": 79.51}, "sites": [["Ag", "2i", 0.5245, 0.28, 0.1977], ["Ba", "1a", 0, 0, 0], ["Np", "1b", 0, 0, 0.5], ["Br", "2i", 0.0765, 0.2868, 0.2093], ["Br", "2i", 0.1359, 0.2288, 0.6553], ["Br", "2i", 0.3825, 0.7576, 0.5189], ["Br", "2i", 0.4577, 0.729, 0.0793]], "relaxed_in": "r²SCAN+rVV10", "starting_structure": "a calculated one from the Alexandria database"}, "ground_state": {"method": "r²SCAN+rVV10", "program": "dft", "energy_above_hull_meV_per_atom": 53}, "notes_on_the_results": {"notes": ["By their coarse meshes of k-points, the list's energies can be several meV off.", "The lowest orders that were compared lie within 1 meV per magnetic atom of each other, so in this method the crystal would order only below about 10 K, if at all, unless other pairs of spins couple more strongly.", "The magnetic order is undecided, since the lowest states are too close to rank with confidence. One of them has opposed spins and no net moment, and the values are for another.", "This is the lowest state found from 13 collinear starts. The list's distances and energies, per Np, are from rougher runs with fewer k-points, on the structure relaxed from parallel spins. With the full k-points, and relaxed only where that promised a gain, the best other state lies within 0.1 meV per Np of it. The list leaves out further states, from −0.1 up."]}}